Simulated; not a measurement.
{"formula": "YMnPt6", "space_group": "P4/mmm", "property": "plasma frequency and Fermi velocity", "method": {"name": "r²SCAN", "program": "The DFT code and BoltzTraP2 26.3.1", "known_error": "In our tests on 28 metals, its plasma frequencies missed the measured ones by 13% in the median and were mostly too high, most of all in the magnets Fe and FeSn, at 1.7 and 2.6 times the measured."}, "notes": ["BoltzTraP2 interpolated the bands from 999 irreducible k-points. The sums over the Fermi surface are at 300 K, without spin–orbit coupling. The plasma frequency is Drude's, unscreened. All electrons are taken to have one mean free path λ, which isn't calculated. Correlations that make electrons heavier are left out.", "These are the figures of the magnetic order that is given, and can change much with that order.", "The remaining notes are on the crystal's structure and ground state.", "r²SCAN can give a metal moments that are too large, or that the real one lacks, and can choose the wrong order."], "caution": "The crystal's structure or ground state is in some doubt; see the notes after the results.", "structure": {"cell": {"a": 4.011, "c": 8.011}, "sites": [["Y", "1a", 0, 0, 0], ["Mn", "1b", 0, 0, 0.5], ["Pt", "1c", 0.5, 0.5, 0], ["Pt", "1d", 0.5, 0.5, 0.5], ["Pt", "4i", 0, 0.5, 0.2639]], "relaxed_in": "r²SCAN", "starting_structure": "a calculated one from the Alexandria database"}, "values": {"plasma_frequency_eV": 4.8, "rms_fermi_velocity_1e5_m_per_s": 4.15, "resistivity_times_mean_free_path_1e-16_ohm_m2": 10.1, "lowest_plasma_frequency_eV": 4.26, "highest_plasma_frequency_eV": 5.05, "resistivity_times_mean_free_path_along_best_axis_1e-16_ohm_m2": 9.43, "resistivity_times_mean_free_path_along_worst_axis_1e-16_ohm_m2": 11.6, "spin_polarisation_of_current_percent": 2}, "ground_state": {"method": "r²SCAN", "program": "dft", "energy_above_hull_meV_per_atom": 24, "magnetic_order": "ferromagnetic", "kind_of_order_is_decided_in_this_method": false}, "notes_on_the_results": {"notes": ["The plasma frequency is 5.05 eV in the ab plane and 4.26 along c, with a root mean square of 4.80.", "The resistivity times λ is 9.43 × 10⁻¹⁶ Ω m² in the ab plane and 11.6 along c, with a harmonic mean of 10.1.", "The mean plasma frequency is 3.43 eV for the majority spin and 3.36 eV for the minority spin, which add in squares. In these sums the two spins have 0.44 and 0.38 states per eV and atom, with root-mean-square velocities of 4.04 and 4.27 × 10⁵ m/s. With one relaxation time, the current's spin polarisation is 2%, in favour of the majority spin.", "The remaining notes are on the crystal's structure and ground state.", "The magnetic order is undecided, since the lowest states are too close to rank with confidence."]}, "run_times": {"this_property": ["r²SCAN single point with band energies, 8 runs (8 atoms, 800 k-points, spin-polarised): from 14 s (bands at 65 k-points) to 31 s (bands at 320 k-points) on 16 vCPUs (AMD EPYC), summing to 3.2 min.", "BoltzTraP2, band interpolation and Boltzmann transport, 4 runs (8 atoms, 12 bands): from 9 s (65 irreducible k-points) to 15 s (999 irreducible k-points) on 4 vCPUs (Intel Xeon), summing to 43 s.", "Together these used 55 vCPU-minutes."]}}